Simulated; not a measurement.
{"formula": "MgF2", "space_group": "P4_2/mnm", "property": "a dopant's or impurity's charge states, levels and formation energy", "of": {"defect": "C on F's site"}, "series": ["Guests on F's site in MgF2 (P4_2/mnm)", "C on F's site in different crystals"], "results": {"r²SCAN": {"method": {"name": "r²SCAN supercell at one k-point, searched from several starting structures in PBEsol, corrected for its size, and set against HSE06's band edges, with the energies of the states that are stable or nearly so from a larger supercell of 192 atoms", "program": "VASP 6.6.1 for the supercells and the alignment of the band edges, and our DFT code for the host's permittivities, gap in HSE06 and competing phases, with our own scripts for the search, the relaxations and the size correction", "known_error": "As it's run here, against 16 measured levels of s and p elements on a site (12 in Si or Ge), this method was 0.09 eV off on average, or 7% of the gap (34% at worst), where guessing mid-gap is 31% off. That passed our mark. It gave no value for 2 more. The tests of the method as it's run here weren't blind: the calculation, and our rules for which values count, were refined after results on those cases had been seen, though nothing was fitted to them. Formation energies were checked only for 8 interstitial 3d metals in Si, and were 0.43 eV (16%) from measured ones on average, and mostly too low.", "formation_energies": "They are VASP's, all lowered by 0.03 eV, which is our DFT code's difference from it on single points at a charge of 0, each with its own elements. That is because VASP's PAW files here are lighter. At a charge of +5 the shifted energy still lies about 0.68 eV above our DFT code's."}, "values": {"host_band_gap_in_HSE06_eV": 9.47, "stable_charges": null, "transition_levels": [{"charges": "+5/+3", "above_valence_band_eV": null, "below_conduction_band_eV": null}, {"charges": "+3/+2", "above_valence_band_eV": 3.01, "below_conduction_band_eV": 6.45}, {"charges": "+2/+1", "above_valence_band_eV": 3.96, "below_conduction_band_eV": 5.51}, {"charges": "+1/0", "above_valence_band_eV": 4.22, "below_conduction_band_eV": 5.25}, {"charges": "0/-1", "above_valence_band_eV": 7.24, "below_conduction_band_eV": 2.23}, {"charges": "-1/-2", "above_valence_band_eV": 9.15, "below_conduction_band_eV": 0.31}], "formation_energy_with_fermi_level_at_valence_band_top_eV": {"+5": null, "+3": -5.55, "+2": -2.54, "+1": 1.41, "0": 5.63, "-1": 12.87, "-2": 22.02, "-3": 31.53}, "formation_energy_with_fermi_level_in_mid_gap_eV": 5.63, "growth_for_these_energies": {"favours_the_defect": "most", "chemical_potentials_from_elements_at_0_K_eV": {"C": 0.0, "F": -5.76}, "in_equilibrium_with": ["elemental C", "elemental Mg"]}, "unpaired_electrons": {"+5": 0, "+3": 0, "+2": 1, "+1": 2, "0": 3, "-1": 2, "-2": 1}, "capture_of_a_carrier": {"charge_before": 1, "captures": "electron", "zero_phonon_line_eV": 5.25, "relaxation_energy_eV": null, "mean_phonon_energy_meV": null, "huang_rhys_factor": null, "classical_barrier_to_nonradiative_capture_eV": null, "emission_peak_if_radiative_eV": null, "emission_width_at_300_K_eV": null}}, "bader_charges": {"method": "Bader's partition of r²SCAN's density in our DFT code, on VASP's structures and spins, in units of e. They are usually much smaller than formal charges.", "by_the_cell's_charge": {"+5": {"guest": 2.64, "atom_that_it_replaces": -0.9, "nearest_neighbours": [{"element": "F", "count": 4, "mean_charge": -0.67, "in_the_perfect_crystal": -0.9}]}, "+3": {"guest": 1.33, "atom_that_it_replaces": -0.9, "nearest_neighbours": [{"element": "F", "count": 2, "mean_charge": -0.71, "in_the_perfect_crystal": -0.9}]}, "+2": {"guest": 0.54, "atom_that_it_replaces": -0.9, "nearest_neighbours": [{"element": "F", "count": 2, "mean_charge": -0.72, "in_the_perfect_crystal": -0.9}]}, "+1": {"guest": -0.16, "atom_that_it_replaces": -0.9, "nearest_neighbours": [{"element": "F", "count": 1, "mean_charge": -0.73, "in_the_perfect_crystal": -0.9}]}, "0": {"guest": -0.83, "atom_that_it_replaces": -0.9, "nearest_neighbours": [{"element": "Mg", "count": 3, "mean_charge": 1.78, "in_the_perfect_crystal": 1.8}]}, "−1": {"guest": -1.53, "atom_that_it_replaces": -0.9, "nearest_neighbours": [{"element": "Mg", "count": 3, "mean_charge": 1.76, "in_the_perfect_crystal": 1.8}]}, "−2": {"guest": -2.22, "atom_that_it_replaces": -0.9, "nearest_neighbours": [{"element": "Mg", "count": 4, "mean_charge": 1.75, "in_the_perfect_crystal": 1.8}]}}}, "second_code": {"method": "Our DFT code repeated the stable states in r²SCAN as single points on VASP's structures and spins, with its own PAW files and its own energies of the elements. It then searched each for a lower electronic state, with the spin free and the atoms held. The structures, the band edges, any change in a larger supercell and any hydrogen-like estimate are taken from the first calculation, so those aren't checked.", "levels_above_valence_band": {"(+3/+2)": {"VASP_eV": 3.01, "dft_eV": 3.19, "difference_as_percent_of_the_gap": 1.9}, "(+2/+1)": {"VASP_eV": 3.96, "dft_eV": 4.03, "difference_as_percent_of_the_gap": 0.8}, "(+1/0)": {"VASP_eV": 4.22, "dft_eV": 4.27, "difference_as_percent_of_the_gap": 0.6}, "(0/−1)": {"VASP_eV": 7.24, "dft_eV": 7.25, "difference_as_percent_of_the_gap": 0.1}, "(−1/−2)": {"VASP_eV": 9.15, "dft_eV": 9.08, "difference_as_percent_of_the_gap": -0.8}}, "formation_energy_from_the_elements_in_mid_gap": {"VASP_eV": 11.42, "dft_eV": 11.39, "difference_as_percent": -0.3}, "search_by_charge": {"+5": "It found no state more than 0.05 eV lower.", "+3": "It found no state more than 0.05 eV lower.", "+2": "It found no state more than 0.05 eV lower.", "+1": "It found no state more than 0.05 eV lower.", "0": "It found no state more than 0.05 eV lower.", "−1": "It found no state more than 0.05 eV lower.", "−2": "It found no state more than 0.05 eV lower."}}, "g0w0": {"method": "Our DFT code ran G₀W₀ from r²SCAN, without spin–orbit coupling, on the host's own cell, with a k-mesh of 5×3×3, and on the defect's closed shells, with the supercell's 78 sites and one k-point. A closed shell's quasiparticle gives the level with the atoms held, and our own code corrects that for the cell's size, taking its charge as a point. VASP's energy of the relaxation that follows is added where an electron leaves, and subtracted where one arrives. A level that takes several electrons at once is the mean of its steps. These levels weren't converged in the cell's size or checked against measurements, and a d or f level can depend strongly on the functional from which G₀W₀ starts.", "host's_gap_eV": 12.54, "levels": {"(+3/+2)": {"r²SCAN's_level_as_percent_of_HSE06's_gap": 32, "G₀W₀'s_level_above_its_valence_band_eV": 4.77, "as_percent_of_its_gap": 38, "steps": [{"from_charge": 3, "to_charge": 2, "G₀W₀'s_level_with_the_atoms_held_eV": 7.28, "r²SCAN's_relaxation_energy_eV": 2.29, "change_in_a_larger_supercell_eV": -0.23}]}}}}, "HSE06": {"method": {"name": "HSE06 supercell at one k-point, with the atoms relaxed from where r²SCAN left them after a search in PBEsol, and also from where the other hybrid did, and corrected for its size, with r²SCAN's changes of energy in a larger supercell of 192 atoms", "program": "Our DFT code, after the semilocal runs in VASP 6.6.1, with our own scripts for the search, the relaxations and the size correction", "known_error": "As it's run here, against 18 measured levels of s and p elements on a site (13 in Si or Ge), this method was 0.08 eV off on average, or 9% of the gap (36% at worst), and mostly too high, where guessing mid-gap is 32% off. That passed our mark. The tests of the method as it's run here weren't blind: the calculation, and our rules for which values count, were refined after results on those cases had been seen, though nothing was fitted to them."}, "values": {"host_band_gap_eV": 9.47, "stable_charges": null, "transition_levels": [{"charges": "+5/+3", "above_valence_band_eV": null, "below_conduction_band_eV": null}, {"charges": "+3/+2", "above_valence_band_eV": 3.34, "below_conduction_band_eV": 6.13}, {"charges": "+2/+1", "above_valence_band_eV": 4.23, "below_conduction_band_eV": 5.24}, {"charges": "+1/0", "above_valence_band_eV": 4.43, "below_conduction_band_eV": 5.04}, {"charges": "0/-1", "above_valence_band_eV": 7.13, "below_conduction_band_eV": 2.34}, {"charges": "-1/-2", "above_valence_band_eV": 9.1, "below_conduction_band_eV": 0.37}, {"charges": "-2/-3", "above_valence_band_eV": 9.29, "below_conduction_band_eV": 0.18}], "capture_of_a_carrier": {"charge_before": 1, "captures": "electron", "zero_phonon_line_eV": 5.04, "relaxation_energy_eV": null, "mean_phonon_energy_meV": null, "huang_rhys_factor": null, "classical_barrier_to_nonradiative_capture_eV": null, "emission_peak_if_radiative_eV": null, "emission_width_at_300_K_eV": null}}}, "DD-RSH-CAM": {"method": {"name": "DD-RSH-CAM supercell at one k-point, with the atoms relaxed from where r²SCAN left them after a search in PBEsol, and also from where the other hybrid did, and corrected for its size, with r²SCAN's changes of energy in a larger supercell of 192 atoms", "program": "Our DFT code, after the semilocal runs in VASP 6.6.1, with our own scripts for the search, the relaxations and the size correction", "known_error": "As it's run here, against 16 measured levels of s and p elements on a site (13 in Si or Ge), this method was 0.10 eV off on average, or 10% of the gap (42% at worst), and mostly too high, where guessing mid-gap is 31% off. That passed our mark. It gave no value for 2 more. The tests of the method as it's run here weren't blind: the calculation, and our rules for which values count, were refined after results on those cases had been seen, though nothing was fitted to them."}, "values": {"host_band_gap_eV": 14.21, "stable_charges": null, "transition_levels": [{"charges": "+5/+3", "above_valence_band_eV": null, "below_conduction_band_eV": null}, {"charges": "+3/+2", "above_valence_band_eV": 6.6, "below_conduction_band_eV": 7.62}, {"charges": "+2/0", "above_valence_band_eV": 7.66, "below_conduction_band_eV": 6.56}, {"charges": "0/-1", "above_valence_band_eV": 10.65, "below_conduction_band_eV": 3.56}, {"charges": "-1/-2", "above_valence_band_eV": 12.75, "below_conduction_band_eV": 1.47}, {"charges": "-2/-3", "above_valence_band_eV": 13.08, "below_conduction_band_eV": 1.14}]}}}, "formation_energy_from_the_elements_in_mid_gap": {"about": "The guest comes from its element at 0 K, and any atom that it replaces returns to its own, so no compound limits their chemical potentials. The Fermi level is in the middle of HSE06's gap, and each method has its own lowest charge there. The elements have r²SCAN's structures and magnetic orders in each method, but for weak moments and moves worth under 0.05 eV, and any change that r²SCAN found in a larger supercell is added in each. Unless it's noted otherwise, the r²SCAN and rev-vdW-DF2 values are VASP's, shifted by our DFT code's difference from it on single points in r²SCAN. The HSE06 value comes from the same code and supercells as its levels, with no dispersion forces. The rev-vdW-DF2 value comes from single points in VASP on r²SCAN's structures and spins, at each charge within 0.5 eV of the lowest in r²SCAN. HSE06's and rev-vdW-DF2's formation energies haven't been checked against measurements.", "r²SCAN": {"program": "VASP, shifted towards our DFT code", "charge": 0, "energy_eV": 11.39}, "HSE06": {"no_value": "It isn't settled in this method."}, "rev-vdW-DF2": {"program": "VASP, shifted towards our DFT code", "charge": 0, "energy_eV": 11.47}, "agreement": {"on_the_sign": "they agree", "spread_eV": 0.08, "spread_as_percent_of_the_mean_size": 1}}, "explaining_quantities": {"about": "These are for the first supercell, and the charges that came out stable, except those whose energy is only an estimate. Each functional relaxes from the last one's structure, and stops once it's predicted to gain under 8 meV more (16 in r²SCAN, after its first step), so distances may be a few hundredths of an Å off its own minimum, or still the last one's. One k-point can split bonds that should be equal, by as much as 6% for a soft centre in a narrow gap, and so a splitting of that size doesn't show a real distortion. A guest's move off its site may be false too. Orbitals are Kohn–Sham ones at the supercell's one k-point, which misses the band edges, and count from that functional's own valence-band top with no correction for the cell's charge, so they aren't transition levels. The nearest atoms needn't all be bonded.", "host_band_edges_on_r²SCAN's_structure_with_the_mean_potentials_aligned": {"r²SCAN": {"valence_band_top_eV": 0.0, "conduction_band_bottom_eV": 8.05}, "HSE06": {"valence_band_top_eV": -1.13, "conduction_band_bottom_eV": 8.34}}, "host_static_permittivity_in_r²SCAN_principal_values": [4.6, 5.4, 5.4], "r²SCAN": {"moments_and_shares": "within VASP's atomic spheres", "nearest_atoms_of_the_replaced_atom_Å": {"Mg": [1.98, 1.99, 1.99]}, "by_charge": {"+5": {"is_settled": false, "nearest_atoms_Å": {"F": [1.3, 1.32, 1.34, 1.38]}, "guest_off_its_site_Å": 1.98, "largest_move_of_a_host_atom_Å": 2.15, "the_cell's_moment_μB": 0, "highest_filled_orbital": {"eV": 0.84, "percent_on_the_guest": 0}, "lowest_empty_orbital": {"eV": 7.6, "percent_on_the_guest": 6}}, "+3": {"is_settled": false, "nearest_atoms_Å": {"F": [1.33, 1.34, 2.26]}, "guest_off_its_site_Å": 1.42, "largest_move_of_a_host_atom_Å": 1.99, "the_cell's_moment_μB": 0, "highest_filled_orbital": {"eV": 0.02, "percent_on_the_guest": 40}, "lowest_empty_orbital": {"eV": 4.37, "percent_on_the_guest": 68}}, "+2": {"is_settled": false, "no_atom_moved_in_this_functional": true, "nearest_atoms_Å": {"F": [1.45, 1.46], "Mg": [2.26]}, "guest_off_its_site_Å": 1.62, "largest_move_of_a_host_atom_Å": 1.28, "the_cell's_moment_μB": 1, "moment_on_the_guest_μB": 0.48, "highest_filled_orbital": {"eV": 2.85, "percent_on_the_guest": 65}, "lowest_empty_orbital": {"eV": 6.05, "percent_on_the_guest": 65}}, "+1": {"is_settled": false, "no_atom_moved_in_this_functional": true, "nearest_atoms_Å": {"F": [1.46], "Mg": [2.23, 2.29]}, "guest_off_its_site_Å": 0.66, "largest_move_of_a_host_atom_Å": 0.81, "the_cell's_moment_μB": 2, "moment_on_the_guest_μB": 0.93, "highest_filled_orbital": {"eV": 2.58, "percent_on_the_guest": 69}, "lowest_empty_orbital": {"eV": 5.89, "percent_on_the_guest": 65}}, "0": {"is_settled": false, "no_atom_moved_in_this_functional": true, "nearest_atoms_Å": {"Mg": [2.14, 2.19, 2.19]}, "guest_off_its_site_Å": 0.07, "largest_move_of_a_host_atom_Å": 0.24, "the_cell's_moment_μB": 3, "moment_on_the_guest_μB": 1.32, "highest_filled_orbital": {"eV": 3.41, "percent_on_the_guest": 84}, "lowest_empty_orbital": {"eV": 5.99, "percent_on_the_guest": 66}}, "-1": {"is_settled": false, "no_atom_moved_in_this_functional": true, "nearest_atoms_Å": {"Mg": [2.03, 2.1, 2.1]}, "guest_off_its_site_Å": 0.14, "largest_move_of_a_host_atom_Å": 0.25, "the_cell's_moment_μB": 2, "moment_on_the_guest_μB": 0.79, "highest_filled_orbital": {"eV": 5.85, "percent_on_the_guest": 64}, "lowest_empty_orbital": {"eV": 7.7, "percent_on_the_guest": 63}}, "-2": {"is_settled": false, "nearest_atoms_Å": {"Mg": [2.07, 2.11, 2.15, 2.25]}, "guest_off_its_site_Å": 0.91, "largest_move_of_a_host_atom_Å": 0.62, "the_cell's_moment_μB": 1, "moment_on_the_guest_μB": 0.38, "highest_filled_orbital": {"eV": 6.15, "percent_on_the_guest": 62}, "lowest_empty_orbital": {"eV": 7.74, "percent_on_the_guest": 58}}}}, "HSE06": {"moments_and_shares": "Hirshfeld's and Voronoi's, in our DFT code", "nearest_atoms_of_the_replaced_atom_Å": {"Mg": [1.98, 1.99, 1.99]}, "by_charge": {"+5": {"is_settled": false, "nearest_atoms_Å": {"F": [1.28, 1.3, 1.32, 1.35]}, "guest_off_its_site_Å": 1.97, "largest_move_of_a_host_atom_Å": 2.16, "the_cell's_moment_μB": 0, "highest_filled_orbital": {"eV": 0.79, "percent_on_the_guest": 0}, "lowest_empty_orbital": {"eV": 9.12, "percent_on_the_guest": 1}}, "+3": {"is_settled": false, "nearest_atoms_Å": {"F": [1.29, 1.3, 2.35]}, "guest_off_its_site_Å": 1.44, "largest_move_of_a_host_atom_Å": 1.99, "the_cell's_moment_μB": 0, "highest_filled_orbital": {"eV": 0.51, "percent_on_the_guest": 57}, "lowest_empty_orbital": {"eV": 6.35, "percent_on_the_guest": 67}}, "+2": {"is_settled": false, "nearest_atoms_Å": {"F": [1.43, 1.44], "Mg": [2.26]}, "guest_off_its_site_Å": 1.63, "largest_move_of_a_host_atom_Å": 1.28, "the_cell's_moment_μB": 1, "moment_on_the_guest_μB": 0.68, "highest_filled_orbital": {"eV": 3.45, "percent_on_the_guest": 67}, "lowest_empty_orbital": {"eV": 7.62, "percent_on_the_guest": 63}}, "+1": {"is_settled": false, "nearest_atoms_Å": {"F": [1.45], "Mg": [2.23, 2.31]}, "guest_off_its_site_Å": 0.66, "largest_move_of_a_host_atom_Å": 0.82, "the_cell's_moment_μB": 2, "moment_on_the_guest_μB": 1.39, "highest_filled_orbital": {"eV": 3.15, "percent_on_the_guest": 72}, "lowest_empty_orbital": {"eV": 7.49, "percent_on_the_guest": 65}}, "0": {"is_settled": false, "no_atom_moved_in_this_functional": true, "nearest_atoms_Å": {"Mg": [2.14, 2.19, 2.19]}, "guest_off_its_site_Å": 0.07, "largest_move_of_a_host_atom_Å": 0.24, "the_cell's_moment_μB": 3, "moment_on_the_guest_μB": 2.21, "highest_filled_orbital": {"eV": 3.87, "percent_on_the_guest": 83}, "lowest_empty_orbital": {"eV": 7.5, "percent_on_the_guest": 65}}, "-1": {"is_settled": false, "no_atom_moved_in_this_functional": true, "nearest_atoms_Å": {"Mg": [2.03, 2.1, 2.1]}, "guest_off_its_site_Å": 0.14, "largest_move_of_a_host_atom_Å": 0.25, "the_cell's_moment_μB": 2, "moment_on_the_guest_μB": 1.41, "highest_filled_orbital": {"eV": 6.28, "percent_on_the_guest": 65}, "lowest_empty_orbital": {"eV": 9.2, "percent_on_the_guest": 58}}, "-2": {"is_settled": false, "nearest_atoms_Å": {"Mg": [2.05, 2.11, 2.14, 2.22]}, "guest_off_its_site_Å": 0.91, "largest_move_of_a_host_atom_Å": 0.61, "the_cell's_moment_μB": 1, "moment_on_the_guest_μB": 0.66, "highest_filled_orbital": {"eV": 6.69, "percent_on_the_guest": 61}, "lowest_empty_orbital": {"eV": 9.09, "percent_on_the_guest": 55}}, "-3": {"is_settled": false, "nearest_atoms_Å": {"Mg": [2.08, 2.17, 2.19, 2.22, 2.26, 2.57]}, "guest_off_its_site_Å": 1.27, "largest_move_of_a_host_atom_Å": 0.81, "the_cell's_moment_μB": 0, "highest_filled_orbital": {"eV": 6.38, "percent_on_the_guest": 59}, "lowest_empty_orbital": {"eV": 10.15, "percent_on_the_guest": 3}}}}, "DD-RSH-CAM": {"moments_and_shares": "Hirshfeld's and Voronoi's, in our DFT code", "nearest_atoms_of_the_replaced_atom_Å": {"Mg": [1.99, 1.99, 1.99]}, "by_charge": {"+5": {"is_settled": false, "nearest_atoms_Å": {"F": [1.26, 1.28, 1.29, 1.32]}, "guest_off_its_site_Å": 1.97, "largest_move_of_a_host_atom_Å": 2.22, "the_cell's_moment_μB": 0, "highest_filled_orbital": {"eV": 0.89, "percent_on_the_guest": 0}, "lowest_empty_orbital": {"eV": 13.89, "percent_on_the_guest": 1}}, "+3": {"is_settled": false, "nearest_atoms_Å": {"F": [1.27, 1.27, 2.39]}, "guest_off_its_site_Å": 1.44, "largest_move_of_a_host_atom_Å": 2.01, "the_cell's_moment_μB": 0, "highest_filled_orbital": {"eV": 1.48, "percent_on_the_guest": 66}, "lowest_empty_orbital": {"eV": 11.84, "percent_on_the_guest": 67}}, "+2": {"is_settled": false, "nearest_atoms_Å": {"F": [1.38, 1.4], "Mg": [2.2]}, "guest_off_its_site_Å": 1.75, "largest_move_of_a_host_atom_Å": 1.27, "the_cell's_moment_μB": 1, "moment_on_the_guest_μB": 0.69, "highest_filled_orbital": {"eV": 4.78, "percent_on_the_guest": 69}, "lowest_empty_orbital": {"eV": 13.16, "percent_on_the_guest": 54}}, "0": {"is_settled": false, "nearest_atoms_Å": {"Mg": [2.18, 2.2, 2.2], "F": [2.68]}, "guest_off_its_site_Å": 0.07, "largest_move_of_a_host_atom_Å": 0.26, "the_cell's_moment_μB": 3, "moment_on_the_guest_μB": 2.25, "highest_filled_orbital": {"eV": 5.03, "percent_on_the_guest": 85}, "lowest_empty_orbital": {"eV": 12.83, "percent_on_the_guest": 62}}, "-1": {"is_settled": false, "nearest_atoms_Å": {"Mg": [2.03, 2.11, 2.11]}, "guest_off_its_site_Å": 0.14, "largest_move_of_a_host_atom_Å": 0.24, "the_cell's_moment_μB": 2, "moment_on_the_guest_μB": 1.43, "highest_filled_orbital": {"eV": 7.87, "percent_on_the_guest": 66}, "lowest_empty_orbital": {"eV": 14.32, "percent_on_the_guest": 50}}, "-2": {"is_settled": false, "nearest_atoms_Å": {"Mg": [2.04, 2.07, 2.08, 2.14]}, "guest_off_its_site_Å": 0.53, "largest_move_of_a_host_atom_Å": 0.91, "the_cell's_moment_μB": 1, "moment_on_the_guest_μB": 0.67, "highest_filled_orbital": {"eV": 8.81, "percent_on_the_guest": 64}, "lowest_empty_orbital": {"eV": 14.27, "percent_on_the_guest": 48}}, "-3": {"is_settled": false, "nearest_atoms_Å": {"Mg": [2.08, 2.16, 2.18, 2.21, 2.25, 2.56]}, "guest_off_its_site_Å": 1.23, "largest_move_of_a_host_atom_Å": 0.89, "the_cell's_moment_μB": 0, "highest_filled_orbital": {"eV": 8.19, "percent_on_the_guest": 60}, "lowest_empty_orbital": {"eV": 14.9, "percent_on_the_guest": 2}}}}}, "structure": {"host": {"relaxed_in": "r²SCAN", "relaxed_by": "our DFT code", "cell": {"a": 4.619, "c": 3.045}, "sites": [["Mg", "2a", 0, 0, 0], ["F", "4f", 0.303, 0.303, 0]], "starting_structure": "a measured one from the Crystallography Open Database"}, "defect_in_r²SCAN": {"supercell_vectors_Å": [[9.239, 0.0, -3.045], [0.0, 4.619, -9.134], [4.619, 9.239, 0.0]], "the_16_nearest_atoms_from_the_guest_by_charge_Å": {"+5, not settled": [["F", 0.03, -0.54, -1.18], ["F", 1.04, -0.35, 0.73], ["F", -0.1, 1.34, -0.06], ["F", -1.15, -0.39, 0.66], ["F", -0.38, -2.82, 0.4], ["Mg", -1.87, 0.7, 2.24], ["F", 2.26, 2.01, -1.13], ["F", 0.19, 1.52, -2.93], ["F", 2.11, 1.98, 1.75], ["Mg", 1.41, 3.06, 0.29], ["F", -1.95, -0.2, -2.83], ["F", -0.29, 1.43, 3.15], ["Mg", 1.44, -1.68, -2.8], ["F", 2.22, -2.56, -1.19], ["Mg", -1.18, 2.55, -2.29], ["Mg", 1.37, -3.35, 0.31]], "+3, not settled": [["F", -0.19, 1.31, 0.14], ["F", 0.27, -0.39, 1.25], ["F", -2.0, -1.01, 0.31], ["Mg", -1.19, -2.06, -1.26], ["F", -0.16, -2.8, 0.23], ["F", 2.29, 1.23, -1.23], ["F", 2.57, -1.28, 0.22], ["F", -2.46, 1.29, -1.24], ["Mg", -1.18, -2.18, 1.77], ["F", 2.32, 1.27, 1.75], ["Mg", 1.39, 0.51, -2.86], ["F", -2.42, 1.27, 1.71], ["Mg", 3.23, 0.44, 0.27], ["F", -0.13, 1.79, -2.75], ["Mg", -1.25, 2.8, -1.44], ["F", -1.91, -0.98, -2.7]], "+2, not settled": [["F", -0.21, -0.5, 1.34], ["F", -0.56, 1.34, 0.12], ["Mg", 2.22, 0.43, 0.01], ["F", -2.4, -1.31, 0.09], ["F", 2.46, -1.4, 0.06], ["F", 1.95, 1.21, -1.67], ["F", 1.93, 1.17, 1.73], ["F", -0.41, -2.95, 0.06], ["Mg", -1.49, -2.23, -1.41], ["Mg", -1.48, -2.26, 1.58], ["F", -2.75, 1.06, -1.42], ["Mg", 1.05, 0.28, -3.11], ["Mg", -1.47, 2.52, -1.54], ["F", -0.46, 1.52, -2.95], ["Mg", -1.47, 2.53, 1.69], ["Mg", 1.02, 0.27, 3.21]], "+1, not settled": [["F", -0.24, 1.2, 0.79], ["Mg", 1.67, 0.36, 1.42], ["Mg", -1.16, -1.96, -0.22], ["Mg", 1.35, 0.5, -1.8], ["F", 2.27, 1.31, -0.19], ["F", -0.09, 1.9, -1.81], ["F", -2.04, -1.04, 1.32], ["F", -1.99, -1.03, -1.75], ["F", -2.49, 1.36, -0.27], ["F", 0.45, -0.45, 2.79], ["F", -0.1, -2.76, 1.25], ["Mg", -1.14, 2.79, -0.37], ["F", -0.07, -2.75, -1.69], ["F", 2.79, -1.11, 1.29], ["F", 0.39, -0.46, -3.25], ["F", 2.66, -1.0, -1.7]], "0, not settled": [["Mg", -1.51, -1.52, 0.0], ["Mg", 1.06, 1.05, 1.6], ["Mg", 1.06, 1.05, -1.6], ["F", 1.91, 1.9, 0.0], ["F", -2.33, -0.52, -1.53], ["F", -0.5, -2.34, -1.52], ["F", -0.5, -2.34, 1.53], ["F", -2.34, -0.52, 1.53], ["F", -0.4, 2.39, -1.55], ["F", -0.4, 2.39, 1.56], ["F", 2.41, -0.4, -1.55], ["F", 2.41, -0.4, 1.55], ["F", 0.07, 0.06, -3.06], ["F", 0.07, 0.06, 3.06], ["F", -2.74, 1.84, 0.0], ["F", 1.87, -2.74, 0.0]], "-1, not settled": [["Mg", -1.42, -1.45, 0.0], ["Mg", 1.07, 1.05, 1.47], ["Mg", 1.07, 1.04, -1.47], ["F", 2.06, 2.02, 0.0], ["F", -2.4, -0.54, 1.6], ["F", -2.39, -0.55, -1.6], ["F", -0.51, -2.41, 1.59], ["F", -0.5, -2.42, -1.59], ["F", -0.33, 2.48, 1.58], ["F", -0.32, 2.48, -1.59], ["F", 2.5, -0.37, -1.57], ["F", 2.49, -0.37, 1.59], ["F", 0.12, 0.08, -3.06], ["F", 0.11, 0.09, 3.06], ["F", -2.69, 1.88, 0.0], ["F", 1.93, -2.72, 0.01]], "-2, not settled": [["Mg", -0.82, -1.9, 0.09], ["Mg", 1.56, 0.4, -1.36], ["Mg", 1.49, 0.31, 1.51], ["Mg", -0.47, 2.2, 0.06], ["F", 0.39, 1.95, 1.88], ["F", 0.59, 2.11, -1.72], ["F", -2.4, 1.53, 0.21], ["F", -1.94, -1.38, -1.61], ["F", -1.9, -1.24, 1.8], ["F", 2.68, 1.24, 0.15], ["F", 0.68, -0.56, -2.98], ["Mg", -2.82, 0.34, -1.32], ["F", 0.2, -2.93, -1.42], ["F", 0.65, -0.55, 3.17], ["F", 0.16, -2.91, 1.64], ["Mg", -3.01, 0.36, 1.66]]}}}, "notes": {"on all the methods": ["Charges from +5 to −3 were calculated, in a supercell of 78 atoms whose images lie 9.7 Å apart. There, at one mean-value k-point, away from Γ, VASP relaxed 181 defect structures with PBEsol, and then, with r²SCAN, the best at each charge that the defect held. A relaxation stops, often at its first step in the second functional, once it is predicted to gain under 4 meV more in the first or 8 meV in the second (16 after its first step), and that gain is counted. One that runs out of steps may have up to 50 meV left. The size correction (after Kumagai and Oba) uses a static permittivity of 4.6 to 5.4 by axis. Of the structures in PBEsol, 92 began from random distortions, at charges of +5, +4, +3, +2, +1, 0, −1, −2 and −3, and nine of these came to no usable end. Where PBEsol left other forms near the best there, the lowest few were relaxed in r²SCAN too. Last, 25 in PBEsol began from the best structure of a nearby charge. That stage, with its finds carried to nearby charges, lowered the first supercell's own state by 0.14 eV at +5, 0.55 eV at +4, 0.64 eV at +3 and 0.64 eV at +2. Since the first supercell's size can decide between close structures, six more of them, at charges of +5, +3 and −3, were relaxed in r²SCAN in a larger one too. For the charge +5 such a structure lies 0.42 eV (4% of HSE06's gap) below the earlier choice there, and 0.25 eV above it in the first supercell. It takes that one's place in both cells. A structure that was replaced didn't go on to the hybrids, in which it could be the lower.", "Only the nearest neighbours are listed, so longer bonds may be left out.", "Every value leaves out spin–orbit coupling, which in r²SCAN hardly changes the host's gap.", "The host was relaxed with its symmetry kept. On a coarser k-mesh that both codes took, VASP's gap with the supercell's PAW files differs from our DFT code's in HSE06 by −0.035 eV (−0.4%), and in DD-RSH-CAM by −0.087 eV (−0.6%). The conduction-band bottom is set by our DFT code's gap, so depths below it from VASP's cells would change by as much against VASP's own.", "DD-RSH-CAM's share of exact exchange comes from the electronic permittivity in r²SCAN, and wasn't made self-consistent. Fitted to the screening in the random-phase approximation on r²SCAN's bands, its inverse range is 1.53 Å⁻¹.", "The search can still miss a lower structure. In 91 settled defects of a random sample, twelve further random starting structures at each charge that they held lowered the least energy at some Fermi level by over 0.1 eV in 11, in r²SCAN's first supercell. The median of those falls was 0.4 eV (17% of the gap), and the largest 1.9 eV. Counting unstable charges too, 27 of 424 states fell by over 0.1 eV. This record's values include no such further random structures.", "At a charge of +5, the stage with random starts replaced the search's earlier state, for a gain of under 0.5 eV. That earlier state may not have gone on to any larger supercell or hybrid, where it could be the lower. ", "To scale any error here, 0.1 eV is 1.1% of this crystal's gap in HSE06. The tests and other runs of ours that the methods' notes cite mostly used earlier builds of the programs."], "on r²SCAN": ["Aligned by the mean electrostatic potential, HSE06's valence-band top lies 1.13 eV below r²SCAN's, and its conduction-band bottom 0.29 eV above r²SCAN's, whose gap is 8.05 eV with the supercell's settings. Unless it is said below, a deep level stays put while those edges move, so its depth changes by that edge's shift.", "With r²SCAN, VASP also relaxed the states that are stable or nearly so in a larger supercell, of 192 atoms whose images lie 13.1 Å apart, and corrected them likewise. That changed their energies by −0.39 eV at +5, +0.63 eV at +4, +0.42 eV at +3, +0.19 eV at +2, +0.03 eV at +1, 0.00 eV at 0, +0.01 eV at −1, +0.04 eV at −2 and +0.12 eV at −3. The results include those changes, while the structures and the relaxation that follows a capture are the first cell's. Any other charge takes the change of the nearest one that was repeated, or of that one's earlier structure where the larger cell chose another. Counting from the valence-band top, and with the structures that the larger cell chose, the first cell alone gave (+5/+3) at 0.83 eV; (+3/+2) at 3.24 eV; (+2/+1) at 4.13 eV; (+1/0) at 4.24 eV; (0/−1) at 7.23 eV; (−1/−2) at 9.12 eV; (−2/−3) at 9.42 eV. Not all of that is settled. A still larger cell might move (+5/+3), (+3/+2) and (+2/+1) by up to as much again, either way.", "At a charge of −2, with one unpaired electron and 76% of the atoms' spin on one C, it has 4 Mg at 2.07 to 2.25 Å, where F had 3 Mg at 1.99 Å, and lies 0.9 Å off the site. At a charge of −1, with two unpaired electrons and 83% of the atoms' spin on one C, it has 3 Mg at 2.03 to 2.10 Å, where F had 3 Mg at 1.99 Å. At a charge of 0, with three unpaired electrons and 83% of the atoms' spin on one C, it has 3 Mg at 2.14 to 2.19 Å, where F had 3 Mg at 1.99 Å. At a charge of +1, with two unpaired electrons and 78% of the atoms' spin on one C, it has 1 F at 1.46 Å, where F had 3 Mg at 1.99 Å (of which 3 Mg are now 2.23 to 2.31 Å away), and lies 0.7 Å off the site, and one F atom has moved 0.8 Å towards the defect's site. At a charge of +2, with one unpaired electron and 76% of the atoms' spin on one C, it has 2 F at 1.45 Å, where F had 3 Mg at 1.99 Å (of which 3 Mg are now 2.26 to 3.29 Å away), and lies 1.6 Å off the site, and one Mg atom has moved 1.3 Å away from the defect's site.", "At a charge of −3 it or the atoms near it can rearrange, but the best such structure that was found misses being stable by 0.04 eV where it comes nearest: it has 5 Mg at 2.09 to 2.37 Å, where F had 3 Mg at 1.99 Å, and lies 1.3 Å off the site, and 5 F atoms have moved 0.6 to 0.8 Å away from the defect's site.", "At a charge of +1 the defect can capture an electron from the conduction-band bottom, which frees 5.25 eV. The atoms then move, by 5.5 amu^½ Å in mass-weighted distance. Any error in HSE06's gap passes into these energies. With the atoms held, the captured electron's level lies near its band as the supercell's own run has that, which needn't be at the edge from which these energies count. So it may be mixed with that band's states, which would weaken the forces, and the relaxation energy, the phonons' energy, the Huang–Rhys factor, the barrier and any emission aren't settled. In our tests of an earlier version of this method in GaN, emission peaks were 0.15 to 0.9 eV too low, or 4 to 26% of its gap.", "At a charge of +5 and +4 at least one starting structure didn't settle, or moved atoms too far out for this cell, and is left out. At a charge of +5 the search's last stage found a form 0.2 eV lower in PBEsol. It isn't counted, since it moved atoms too far out for this cell, may have distorted the crystal as a whole, or didn't settle in r²SCAN, so such a state isn't ruled out, and the energy and levels at that charge may be off by as much. At a charge of +5 the correction for the cell's size is 8.2 eV. It takes the charge as a point, and hasn't been tested here at so high a charge, so what rests on that state is less sure than usual.", "At a charge of +5 a lower form was found that couldn't be counted, so its energy and levels aren't settled.", "These numbers aren't settled, and are only for information. The charges that came out stable are +5, +3, +2, +1, 0, −1 and −2. With the Fermi level at the valence-band top, the formation energy came out at −8.03 eV at a charge of +5. Counted from the valence-band top, the runs put the level (+5/+3) at 1.24 eV.", "F₂ is taken as no richer than at 1000 K and 1 bar, and all else is at 0 K. With the Fermi level less than 1.85 eV above the valence-band top its energy is below zero, so it would form until it had pushed the Fermi level back.", "The size correction reaches 8.2 eV in the first supercell, so the energy at a charge of +5, +4, +3 and −3 is less sure. Its structure at a charge of +5 and +3 isn't described here, and may differ by bonds that are broken or made. HSE06 often makes so wide a gap too narrow, by a few tenths of an eV or, in the widest, by over 2 eV, so levels may lie further from one edge or both than is given, and one just inside the true gap may be missed. The edges' error also passes into the formation energies of charged states, and of those with a shallow or localised carrier.", "The chemical potentials rest on energies at 0 K in r²SCAN, by our DFT code, of the elements, the host and any competing phases, each relaxed within its symmetry and searched for lower magnetic states in small cells. Those phases were picked from lists of known and predicted crystals by earlier calculations and learned potentials' estimates, so one may have been missed. Unmeasured cells that seem to be only the host with a little of the guest weren't counted."], "on HSE06": ["Our DFT code then relaxed the perfect cell and eleven of the defect's structures in HSE06, on the same lattice. The perfect cell's atoms hardly moved. The valence-band top and the gap of 9.47 eV are HSE06's by our DFT code for the crystal's own cell, whose atoms were relaxed likewise, but on a k-mesh and with its symmetry kept. That hardly changed the gap.", "The study in r²SCAN has these doubts. At a charge of +5 a lower form was found that couldn't be counted, so its energy and levels aren't settled. The hybrid started only from its structures and what those became in the other hybrid, so a level beside a charge of +5 isn't settled here either.", "At each structure's end our DFT code searched for a lower electronic state, with the net spin free. The atoms were held in that search, so it can miss a state that is lower only once they have moved. For the states that count it found none more than 0.03 eV lower.", "At a charge of −3 the defect was also relaxed from the structure and spin that it has in DD-RSH-CAM, which gave the state that counts, whose gain on relaxing is from there. At a charge of −2 the defect was also relaxed from the structure and spin that it has in DD-RSH-CAM, which gave no clearly lower state that it holds tightly.", "With r²SCAN, VASP also relaxed the states that are stable or nearly so in a larger supercell, of 192 atoms whose images lie 13.1 Å apart, and corrected them likewise. That changed their energies by −0.39 eV at +5, +0.63 eV at +4, +0.42 eV at +3, +0.19 eV at +2, +0.03 eV at +1, 0.00 eV at 0, +0.01 eV at −1, +0.04 eV at −2 and +0.12 eV at −3. HSE06 wasn't run in that cell, and its energies at those charges are given the same changes. A still larger cell might move a level by up to as much again, either way. Any other charge takes the change of the nearest one that was repeated, or of that one's earlier structure where the larger cell chose another.", "As the Fermi level rises through the gap, the defect's charge seems to go from +5 to +3, then +2, then +1, then 0, then −1, then −2, then −3. (+5/+3) isn't settled, and came out 1.66 eV above the valence-band top and 7.80 eV below the conduction-band bottom. It takes more than one electron at once (negative U), and there the charge +4 lies 0.83 eV higher. (+3/+2) lies 3.34 eV above the valence-band top and 6.13 eV below the conduction-band bottom. (+2/+1) lies 4.23 eV above the valence-band top and 5.24 eV below the conduction-band bottom. (+1/0) lies 4.43 eV above the valence-band top and 5.04 eV below the conduction-band bottom. (0/−1) lies 7.13 eV above the valence-band top and 2.34 eV below the conduction-band bottom. (−1/−2) lies 9.10 eV above the valence-band top and 0.37 eV below the conduction-band bottom. (−2/−3) lies 9.29 eV above the valence-band top and 0.18 eV below the conduction-band bottom.", "Counting from the valence-band top, the study from r²SCAN's energies, in the same gap, has (+5/+3) at 1.24 eV; (+3/+2) at 3.01 eV; (+2/+1) at 3.96 eV; (+1/0) at 4.22 eV; (0/−1) at 7.24 eV; (−1/−2) at 9.15 eV. Not all of that study's levels are settled.", "At a charge of −3, it has 5 Mg at 2.08 to 2.26 Å, where F had 3 Mg at 1.99 Å, and lies 1.3 Å off the site, and one Mg atom has moved 0.8 Å towards the defect's site. At a charge of −2, with one unpaired electron and 66% of the atoms' spin on one C, it has 4 Mg at 2.05 to 2.22 Å, where F had 3 Mg at 1.99 Å, and lies 0.9 Å off the site. At a charge of −1, with two unpaired electrons and 71% of the atoms' spin on one C, it has 3 Mg at 2.03 to 2.10 Å, where F had 3 Mg at 1.99 Å. At a charge of 0, with three unpaired electrons and 74% of the atoms' spin on one C, it has 3 Mg at 2.14 to 2.19 Å, where F had 3 Mg at 1.99 Å. At a charge of +1, with two unpaired electrons and 70% of the atoms' spin on one C, it has 1 F at 1.45 Å, where F had 3 Mg at 1.99 Å (of which 3 Mg are now 2.23 to 2.32 Å away), and lies 0.7 Å off the site, and one F atom has moved 0.8 Å towards the defect's site.", "The defect's own relaxation in HSE06 gained 0.05 eV at +5, 0.05 eV at +4, 0.05 eV at +3, 0.02 eV at +2, 0.01 eV at +1, 0.00 eV at 0, 0.00 eV at −1, 0.02 eV at −2 and 0.13 eV at −3.", "At a charge of +1 the defect can capture an electron from the conduction-band bottom, which frees 5.04 eV. The atoms then move, by 5.5 amu^½ Å in mass-weighted distance. Any error in HSE06's gap passes into these energies. With the atoms held, the captured electron's level lies near its band as the supercell's own run has that, which needn't be at the edge from which these energies count. So it may be mixed with that band's states, which would weaken the forces, and the relaxation energy, the phonons' energy, the Huang–Rhys factor, the barrier and any emission aren't settled. This hybrid's light, as it's calculated here, wasn't checked against measurement.", "At a charge of +5 and +4 at least one starting structure didn't settle, or moved atoms too far out for this cell, and is left out. At a charge of +5 the search's last stage found a form 0.2 eV lower in PBEsol. It isn't counted, since it moved atoms too far out for this cell, may have distorted the crystal as a whole, or didn't settle in r²SCAN, so such a state isn't ruled out, and the energy and levels at that charge may be off by as much. That near the conduction-band bottom, and at so high a charge, (−2/−3) may not lie in the gap at all, given the error of the correction for the cell's size. At a charge of +5 the correction for the cell's size is 8.0 eV. It takes the charge as a point, and hasn't been tested here at so high a charge, so what rests on that state is less sure than usual.", "The charges +1 and −2 are stable by 0.10 eV at most, which is within this method's error, so they may not all be stable. HSE06 often makes so wide a gap too narrow, by a few tenths of an eV or, in the widest, by over 2 eV, so levels may lie further from one edge or both than is given, and one just inside the true gap may be missed."], "on DD-RSH-CAM": ["Our DFT code then relaxed the perfect cell and eleven of the defect's structures in DD-RSH-CAM, on the same lattice. The perfect cell's atoms moved by up to 0.01 Å, which gained 0.03 eV, and the defect's structures were given the same moves beforehand. The valence-band top and the gap of 14.21 eV are DD-RSH-CAM's by our DFT code for the crystal's own cell, whose atoms were relaxed likewise, but on a k-mesh and with its symmetry kept. That widened the gap by 0.01 eV. DD-RSH-CAM's share of exact exchange falls from 100% at short range to 51% at long range, which is the inverse of the crystal's electronic permittivity, and is half way between at 0.3 Å.", "The study in r²SCAN has these doubts. At a charge of +5 a lower form was found that couldn't be counted, so its energy and levels aren't settled. The hybrid started only from its structures and what those became in the other hybrid, so a level beside a charge of +5 isn't settled here either.", "At each structure's end our DFT code searched for a lower electronic state, with the net spin free. The atoms were held in that search, so it can miss a state that is lower only once they have moved. For the states that count it found none more than 0.03 eV lower.", "At a charge of −2 the defect was also relaxed from the structure and spin that it has in HSE06, which gave no clearly lower state that it holds tightly. At a charge of −3 the defect was also relaxed from the structure and spin that it has in HSE06, which gave no clearly lower state that it holds tightly.", "With r²SCAN, VASP also relaxed the states that are stable or nearly so in a larger supercell, of 192 atoms whose images lie 13.1 Å apart, and corrected them likewise. That changed their energies by −0.39 eV at +5, +0.63 eV at +4, +0.42 eV at +3, +0.19 eV at +2, +0.03 eV at +1, 0.00 eV at 0, +0.01 eV at −1, +0.04 eV at −2 and +0.12 eV at −3. DD-RSH-CAM wasn't run in that cell, and its energies at those charges are given the same changes. A still larger cell might move a level by up to as much again, either way. Any other charge takes the change of the nearest one that was repeated, or of that one's earlier structure where the larger cell chose another.", "As the Fermi level rises through the gap, the defect's charge seems to go from +5 to +3, then +2, then 0, then −1, then −2, then −3. (+5/+3) isn't settled, and came out 5.37 eV above the valence-band top and 8.85 eV below the conduction-band bottom. It takes more than one electron at once (negative U), and there the charge +4 lies 0.88 eV higher. (+3/+2) lies 6.60 eV above the valence-band top and 7.62 eV below the conduction-band bottom. (+2/0) lies 7.66 eV above the valence-band top and 6.56 eV below the conduction-band bottom. It takes more than one electron at once, but there the charge +1 lies 0.04 eV higher, so near that a negative U isn't shown. (0/−1) lies 10.65 eV above the valence-band top and 3.56 eV below the conduction-band bottom. (−1/−2) lies 12.75 eV above the valence-band top and 1.47 eV below the conduction-band bottom. (−2/−3) lies 13.08 eV above the valence-band top and 1.14 eV below the conduction-band bottom.", "Counting from the valence-band top, the study from r²SCAN's energies, in HSE06's gap of 9.5 eV, has (+5/+3) at 1.24 eV; (+3/+2) at 3.01 eV; (+2/+1) at 3.96 eV; (+1/0) at 4.22 eV; (0/−1) at 7.24 eV; (−1/−2) at 9.15 eV. That puts (+5/+3) 8.23 eV, (+3/+2) 6.45 eV, (+2/+1) 5.51 eV, (+1/0) 5.25 eV, (0/−1) 2.23 eV and (−1/−2) 0.31 eV below HSE06's conduction-band bottom. Not all of that study's levels are settled.", "At a charge of −3, it has 5 Mg at 2.08 to 2.25 Å, where F had 3 Mg at 1.99 Å, and lies 1.2 Å off the site, and one Mg atom has moved 0.9 Å towards the defect's site. At a charge of −2, with one unpaired electron and 66% of the atoms' spin on one C, it has 4 Mg at 2.04 to 2.14 Å, where F had 3 Mg at 1.99 Å, and lies 0.5 Å off the site, and one Mg atom has moved 0.9 Å towards the defect's site. At a charge of −1, with two unpaired electrons and 72% of the atoms' spin on one C, it has 3 Mg at 2.03 to 2.11 Å, where F had 3 Mg at 1.99 Å. At a charge of 0, with three unpaired electrons and 75% of the atoms' spin on one C, it has 3 Mg at 2.19 Å, where F had 3 Mg at 1.99 Å. At a charge of +2, with one unpaired electron and 69% of the atoms' spin on one C, it has 2 F at 1.39 Å, where F had 3 Mg at 1.99 Å (of which 3 Mg are now 2.20 to 3.42 Å away), and lies 1.8 Å off the site, and one Mg atom has moved 1.3 Å away from the defect's site.", "The defect's own relaxation in DD-RSH-CAM gained 0.41 eV at +5, 0.32 eV at +4, 0.27 eV at +3, 0.21 eV at +2, 0.07 eV at +1, 0.01 eV at 0, 0.02 eV at −1, 0.23 eV at −2 and 0.24 eV at −3.", "The following capture's numbers are only for information, and aren't settled, since one of its two states isn't counted as stable. At a charge of 0 the defect can capture a hole from the valence-band top, which frees 7.62 eV. Its luminescence isn't settled, since in one parabola the forces would account for under half of the relaxation within the cell (as where a bond forms or breaks, or more rarely where one k-point sets the two states' unlike orientations apart in energy), so these numbers are only for information. The atoms then move, by 5.5 amu^½ Å in mass-weighted distance, and give 2.52 eV to phonons, so the emission peaks at 5.09 eV. Of that relaxation, 0.73 eV is the correction for the cell's size, mostly for the ions' polarisation beyond it. The motion and its forces are only those within the cell. Any error in DD-RSH-CAM's gap passes into these energies. So this capture's relaxation probably includes a step from one well to another, which one pair of parabolas doesn't describe, and no phonon energy, Huang–Rhys factor, barrier or width is given. This capture is at the level (+1/0), 7.62 eV above the valence-band top and 6.60 eV below the conduction-band bottom. That isn't among the levels above, since the state at a charge of +1 misses being stable by 0.04 eV where it comes nearest. In that state, with two unpaired electrons and 71% of the atoms' spin on one C, it has 1 F at 1.42 Å, where F had 3 Mg at 1.99 Å (of which 3 Mg are now 2.23 to 2.34 Å away), and lies 0.6 Å off the site, and one F atom has moved 0.9 Å towards the defect's site.", "At a charge of +5 and +4 at least one starting structure didn't settle, or moved atoms too far out for this cell, and is left out. At a charge of +5 the search's last stage found a form 0.2 eV lower in PBEsol. It isn't counted, since it moved atoms too far out for this cell, may have distorted the crystal as a whole, or didn't settle in r²SCAN, so such a state isn't ruled out, and the energy and levels at that charge may be off by as much. At a charge of +5 the correction for the cell's size is 7.9 eV. It takes the charge as a point, and hasn't been tested here at so high a charge, so what rests on that state is less sure than usual.", "In our tests on seven alkali halides, DD-RSH-CAM's gap was within 0.45 eV of the measured one in five, and 0.8 and 1.3 eV too wide in the two fluorides. So this gap may be too wide, and levels may lie nearer one edge or both than is given."]}, "run_times": ["HSE06 single point, with a search for lower states, in our DFT code, 2 runs (78 atoms): 225 to 304 s each on 8 vCPUs (AMD EPYC).", "HSE06 relaxation, with a search for lower states, in our DFT code, 12 runs (78 atoms): 119 to 998 s each on 8 vCPUs (AMD EPYC, Intel Xeon).", "HSE06 band edges of the host in our DFT code (6 atoms): 5 s on 16 vCPUs (AMD EPYC).", "HSE06 relaxation of the host's own cell in our DFT code (6 atoms): 10 s on 8 vCPUs (AMD EPYC).", "HSE06 band edges of the host in our DFT code (6 atoms): 11 s on 8 vCPUs (AMD EPYC).", "DD-RSH-CAM single point, with a search for lower states, in our DFT code, 2 runs (78 atoms): 546 to 1,181 s each on 8 vCPUs (AMD EPYC, Intel Xeon).", "DD-RSH-CAM relaxation, with a search for lower states, in our DFT code, 14 runs (78 atoms): 270 to 3,242 s each on 8 vCPUs (AMD EPYC, Intel Xeon).", "DD-RSH-CAM band edges of the host in our DFT code (6 atoms): 10 s on 16 vCPUs (AMD EPYC).", "DD-RSH-CAM relaxation of the host's own cell in our DFT code (6 atoms): 80 s on 8 vCPUs (Intel Xeon).", "DD-RSH-CAM band edges of the host in our DFT code (6 atoms): 14 s on 8 vCPUs (AMD EPYC).", "HSE06 single point of a reference in our DFT code, 2 runs (2 to 4 atoms): 5 to 24 s each on 8 vCPUs (AMD EPYC).", "r²SCAN single point, with a search for lower states, in our DFT code, 8 runs (78 atoms): 30 to 205 s each on 8 vCPUs (AMD EPYC, Intel Xeon).", "r²SCAN single point of a reference in our DFT code, 2 runs (2 to 4 atoms): 4 to 5 s each on 8 vCPUs (AMD EPYC).", "G₀W₀ of the host in our DFT code (6 atoms): 6 s on 16 vCPUs (AMD EPYC).", "G₀W₀ of a doped supercell in our DFT code, 2 runs (78 atoms): 156 to 161 s each on 16 vCPUs (Intel Xeon)."]}